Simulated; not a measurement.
{"formula": "Mg2[B2O4(OH)](OH)", "space_group": "P2_1/c", "property": "band gap under pressure", "method": {"name": "r²SCAN, from cells of slightly less and more volume with the shape and atoms relaxed, at 0 K", "program": "dft", "known_error": "In our tests of r²SCAN on nine mostly stiff crystals without moments, the gap's dE/d ln V was on average 1.0 eV from the measured one and its dE/dP 7 meV per GPa, though a soft crystal's error per GPa can be many times that."}, "notes": ["The remaining notes are on the crystal's structure and ground state.", "The gap in r²SCAN is typically 20 to 30% too narrow, by our tests."], "structure": {"cell": {"a": 3.12, "b": 10.386, "c": 12.582, "beta": 95.99}, "sites": [["Mg", "4e", 0.2089, 0.0788, 0.4125], ["Mg", "4e", 0.2632, 0.6371, 0.4953], ["H", "4e", 0.186, 0.118, 0.1951], ["H", "4e", 0.358, 0.7421, 0.1616], ["B", "4e", 0.1241, 0.0485, 0.8066], ["B", "4e", 0.2613, 0.1685, 0.6379], ["O", "4e", 0.1044, 0.0502, 0.2475], ["O", "4e", 0.218, 0.0439, 0.9142], ["O", "4e", 0.2247, 0.1551, 0.748], ["O", "4e", 0.2761, 0.2082, 0.1007], ["O", "4e", 0.2804, 0.0621, 0.5763], ["O", "4e", 0.2936, 0.7054, 0.0912]], "relaxed_in": "r²SCAN", "starting_structure": "a measured one from the Crystallography Open Database"}, "values": {"gap_slope_with_pressure_meV_per_GPa": 69.8, "gap_slope_with_log_volume_eV": -7.23, "least_direct_gap_slope_with_log_volume_eV": -7.18, "hydrostatic_bulk_modulus_GPa": 103}, "ground_state": {"method": "r²SCAN", "program": "dft", "energy_above_hull_meV_per_atom": 0, "band_gap_eV": 6.34, "magnetic_order": "none"}, "notes_on_the_results": {"notes": ["With 2% less and more volume (steps of 0.02 in ln V), and the shape and atoms relaxed, the pressure changes by +2.17 and −1.97 GPa, which is a bulk modulus of 103 GPa. Each 1% of volume changes a by 0.54%, b by 0.26% and c by 0.19%, and the angles too.", "The r²SCAN gap changes by +146 meV when squeezed and by −143 meV when stretched, so dE/d ln V is −7.23 eV and dE/dP is 69.8 meV per GPa.", "The least direct gap changes by +145 meV when squeezed and by −142 meV when stretched, so its dE/d ln V is −7.18 eV and its dE/dP is 69.4 meV per GPa."]}, "run_times": {"this_property": ["r²SCAN relaxation in a fixed cell, 7 runs (48 atoms, 108 k-points): from 22 s (3 steps) to 47 s (6 steps) on 16 vCPUs (AMD EPYC), summing to 4.2 min.", "r²SCAN single point with band energies, 3 runs (48 atoms, 28 k-points): from 13 s to 16 s (both of those: bands at 47 k-points) on 16 vCPUs (AMD EPYC), summing to 43 s.", "Together these used 78 vCPU-minutes."]}}